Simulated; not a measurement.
{"formula": "PbMgCdF6", "space_group": "P-31c", "property": "band gap", "method": {"name": "HSE06, without phonons or spin–orbit coupling, but for the values that name the coupling", "program": "dft", "known_error": "In our tests on ten halides of Tl or Pb, HSE06 without spin–orbit coupling missed the measured gap by 0.3 eV on average, either way."}, "notes": ["HSE06's band edges were sought on its k-mesh, at points where the ground state's bands lie at or near their edges, and where its own levels pointed to a narrower gap. So a place that symmetry doesn't fix is usually taken from those bands, and is only rough.", "The change that spin–orbit coupling makes to the gap is from HSE06 made self-consistent with it.", "In our tests on five halides of Tl or Pb, HSE06's gap with the coupling was 0.4 to 1.0 eV narrower than the measured one.", "Coordinates of k are in the reciprocal axes of the conventional cell."], "structure": {"cell": {"a": 5.595, "c": 10.156}, "sites": [["Pb", "2b", 0, 0, 0], ["Mg", "2c", "1/3", "2/3", 0.25], ["Cd", "2d", "2/3", "1/3", 0.25], ["F", "12i", 0.0317, 0.3758, 0.1411]], "relaxed_in": "r²SCAN", "starting_structure": "a calculated one from the Alexandria database"}, "values": {"band_gap_eV": 5.63, "gap_type": "indirect", "valence_top_at": "near k = (0.33, 0.33, 0.4)", "conduction_bottom_at": "Γ", "least_direct_gap_eV": 5.86, "least_direct_gap_at": "Γ", "band_gap_with_spin_orbit_eV": 5.36, "least_direct_gap_with_spin_orbit_eV": 5.59}, "ground_state": {"method": "r²SCAN", "program": "dft", "energy_above_hull_meV_per_atom": 51, "band_gap_eV": 4.65, "band_gap_with_spin_orbit_eV": 4.39, "magnetic_order": "none"}, "run_times": {"this_property": ["HSE06 single point with band energies, 2 runs (18 atoms, bands at 2 k-points): 27 s (18 k-points) and 33 s (32 k-points) on 16 vCPUs (Intel Xeon).", "HSE06+SOC single point with band energies (18 atoms, 18 k-points, bands at 2 k-points): 83 s on 32 vCPUs (AMD EPYC).", "Together these used 60 vCPU-minutes."]}}